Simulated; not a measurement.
{"material": "amorphous Ge₁₇Se₅₅S₂₈", "nominal_atomic_percent": {"Ge": 17.0, "S": 28.0, "Se": 55.0}, "how_its_cells_were_made": "A learned potential (a NEP) cooled 6 melts of about 100 atoms (starting temperature 1200 K) at 0.7 K/ps, under 0.3 GPa, and another, PET-MAD, annealed them. VASP, in r²SCAN+rVV10 without spin, then relaxed each glass's atoms and volume at 0 K. The melts were cooled under a load, which was chosen to bring six trial glasses near their measured densities. So fast a quench leaves more disorder than a real glass has, and the composition may really crystallise or unmix.", "cell": "Number 3 of 6. One cell's values scatter about the glass's.", "atoms_in_the_cell": {"Ge": 17, "S": 28, "Se": 55}, "structure": {"method": "A learned potential's quench, last relaxed in r²SCAN+rVV10 by our DFT code.", "cubic_cell_side_angstrom": 14.305, "positions_angstrom": {"Ge": [[3.89, 8.65, 0.89], [0.4, 11.83, 12.69], [8.63, 5.03, 4.07], [3.28, 6.74, 3.07], [7.99, 2.34, 2.19], [10.64, 7.72, 3.98], [1.81, 11.77, 10.04], [8.83, 7.25, 6.76], [12.15, 8.06, 12.54], [4.42, 12.93, 5.09], [7.68, 11.82, 4.65], [5.78, 1.65, 14.3], [5.74, 7.08, 8.31], [11.39, 13.2, 7.15], [12.28, 7.8, 1.21], [14.2, 10.88, 6.94], [3.86, 4.87, 9.96]], "S": [[12.86, 12.24, 5.76], [2.05, 8.38, 2.14], [8.77, 6.97, 2.99], [7.08, 8.09, 9.76], [2.5, 3.07, 9.74], [2.76, 13.13, 3.58], [13.73, 8.61, 14.04], [9.75, 3.47, 2.95], [4.98, 13.1, 10.2], [3.9, 8.19, 8.94], [5.21, 7.24, 2.02], [11.28, 1.93, 13.97], [11.63, 9.26, 2.75], [5.53, 4.88, 8.48], [9.65, 5.25, 6.08], [7.69, 9.93, 3.45], [13.35, 6.54, 11.42], [2.2, 2.07, 5.05], [9.8, 12.39, 4.39], [0.72, 4.06, 9.53], [6.99, 3.44, 0.51], [1.25, 12.36, 7.96], [10.17, 8.78, 5.87], [1.7, 2.61, 13.35], [4.82, 5.0, 11.99], [10.22, 11.64, 8.23], [4.05, 11.3, 10.15], [1.29, 13.46, 11.39]], "Se": [[12.46, 3.62, 13.06], [3.08, 5.77, 13.13], [13.57, 7.2, 7.9], [10.63, 0.7, 12.28], [14.08, 11.83, 1.95], [8.06, 11.28, 10.83], [7.1, 13.95, 14.15], [6.25, 13.43, 3.65], [0.65, 4.53, 7.33], [4.7, 10.88, 0.66], [9.17, 13.0, 9.74], [6.57, 7.55, 6.13], [4.76, 10.72, 5.94], [8.8, 0.26, 1.5], [13.17, 3.17, 6.59], [2.2, 0.82, 0.25], [10.5, 7.25, 14.03], [3.14, 6.95, 5.45], [11.36, 9.82, 11.16], [6.87, 11.34, 6.82], [2.36, 6.61, 9.31], [1.63, 11.69, 0.47], [3.98, 14.16, 7.09], [4.78, 1.68, 12.14], [8.92, 1.83, 8.22], [0.93, 7.7, 5.29], [9.11, 7.43, 9.13], [2.84, 4.51, 2.35], [8.52, 1.75, 11.85], [9.26, 4.01, 8.89], [12.41, 12.25, 13.23], [4.02, 1.46, 1.6], [9.99, 14.29, 5.53], [9.48, 10.46, 12.51], [1.21, 3.65, 3.82], [3.47, 8.08, 12.94], [6.68, 1.49, 8.91], [6.79, 9.99, 14.28], [9.01, 3.93, 11.32], [0.06, 3.74, 0.07], [12.25, 6.16, 9.54], [12.76, 9.5, 8.19], [1.27, 0.1, 4.6], [14.03, 1.1, 7.31], [6.33, 4.53, 4.27], [1.1, 10.04, 5.05], [8.34, 10.8, 1.53], [0.72, 10.01, 11.17], [12.96, 13.55, 0.83], [4.76, 13.62, 12.39], [12.09, 5.84, 4.27], [6.52, 2.17, 4.07], [5.11, 1.89, 7.2], [13.42, 6.06, 2.31], [12.35, 0.34, 8.77]]}}, "density": {"method": "The volume that VASP's r²SCAN+rVV10 gave after the learned potential's quench.", "known_error": "It was about 4% under the measured density in 32 chalcogenide glasses and films.", "g_per_cm3": 3.67}, "thermal_conductivity": {"method": "Calculated by the harmonic theory of Allen and Feldman, in r²SCAN+rVV10 without spin, by our plane-wave PAW DFT code. That relaxed the cell's atoms again at its volume, to 0.003 eV/Å, and found its force constants by perturbation theory, at 300 eV and Γ. They were interpolated to 4×4×4 wavevectors, with the long-ranged forces of the Born charges. A mode's diffusivity sums its couplings to the others by the heat flux, and we gave that sum's delta function a Gaussian's standard deviation of 0.46 meV, which is four spacings of the lower half of the modes. The modes have Bose–Einstein statistics, and the structure is frozen at every temperature. Anharmonicity, the long free paths of sound waves, any electrons' heat and a film's interfaces are left out.", "known_error": "It usually reads low, and it failed its check on changes. For about 35 chalcogenide glasses and films at room temperature, it gave a median of about 0.75 of the measured value, and 0.6 to 1.15 for eight in ten. Most bulk selenides read about 0.7, as did Ge₂Sb₂Te₅, the best-measured film, while one laboratory's films and two Te-rich glasses mostly read high. It followed the changes among bulk Ge–Ga–Se glasses, but among like tellurides it did worse than assuming none. Other temperatures are unchecked, and many such glasses soften or crystallise below 600 K.", "at_300_k_w_per_m_k": 0.134, "along_x_y_and_z_at_300_k_w_per_m_k": [0.128, 0.132, 0.141], "by_temperature_w_per_m_k": {"100 K": 0.121, "150 K": 0.128, "200 K": 0.131, "250 K": 0.133, "300 K": 0.134, "400 K": 0.135, "500 K": 0.135, "600 K": 0.135}}, "dielectric_response": {"method": "Perturbation theory in r²SCAN+rVV10 by our DFT code, on one shifted k-point, with the ions' part from the harmonic modes at Γ. One soft mode can dominate that part in a cell.", "known_error": "These weren't checked against measurements, and defect levels in a quenched cell's gap can inflate them. In 99 chalcogenide cells the electronic constant was a median 6% above that of a method in VASP, and the static one 9%.", "electronic_dielectric_constant": 6.06, "static_dielectric_constant": 7.47, "mean_born_charges_e": {"Ge": 2.45, "S": -1.04, "Se": -0.23}}, "run_times": ["r²SCAN+rVV10 relaxation, perturbation theory with a field and Allen–Feldman sums in our DFT code (100 atoms): 823 s on 16 vCPUs (AMD EPYC)."]}